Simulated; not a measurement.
{"property": "core-level binding energies and their shifts (XPS)", "surface": "hydroxylated α-Al₂O₃(0001), with 15.3 bridging OH per nm²", "species": "What this step leaves on the surface.", "step": "First ligand exchange, on hydroxylated α-Al₂O₃(0001), with 15.3 bridging OH per nm²: SiMe₃Cl binds at O–H and loses Cl as HCl", "equation": "O–H* + SiMe₃Cl → O–SiMe₃* + HCl", "notation": "A star marks what is bound to the surface. Me is methyl.", "molecules": ["SiMe₃Cl, chlorotrimethylsilane", "HCl, hydrogen chloride"], "structure_from": "r²SCAN+rVV10 in our DFT code relaxed it, after a search with a learned potential. In that functional the step's energy is +0.13 eV, where a negative one is downhill. That doesn't show that the step occurs, and the product may have lower forms.", "series": ["Core levels after a step on several surfaces: SiMe₃Cl binds at X–H and loses Cl as HCl, changing the surface", "Core levels after a step on hydroxylated α-Al₂O₃(0001), with 15.3 bridging OH per nm²: SiMe₃L binds at O–H and loses L as HL, changing the ligand L", "Core levels after a step on hydroxylated α-Al₂O₃(0001), with 15.3 bridging OH per nm²: a precursor of Si binds at O–H and loses Cl as HCl, changing the rest of the precursor"], "slab": "The slab was cut from the bulk crystal, with 4 Al–O₃–Al layers, of which the lowest is held. Each outer Al was replaced by three H. Its back is bare and relaxed. Here its cell has 49 Al, 84 O, 29 H, Si and 3 C in all, on 1.37 nm², which makes 0.73 of the added species per nm².", "definition": "A binding energy is the energy that takes one electron out of that atom's core shell, with the other electrons relaxed and the nuclei held, as in the main line of an X-ray photoelectron spectrum (XPS). It counts from the clean face's vacuum level, with the substrate's own lines held where they are on the clean face, as spectra are aligned in practice. A measured spectrum counts from the sample's Fermi level, and so lies several eV lower, so it's the distances between the lines here, the substrate's included, that compare with one. A shift is this line less the other, so that a positive one is a higher binding energy. Its initial-state part is the change in the depth of the shell's Kohn–Sham level without a hole, and its final-state part is the rest, which is negative where the hole is better screened. Satellites, multiplets and vibrations are left out.", "method": "Plane-wave PAW DFT in VASP 6.6.1, in r²SCAN, HSE06 and PBEsol, all on that one structure, with a cutoff of 450 eV, real-space projectors, Gaussian smearing of 0.05 eV, the Γ point, and the Coulomb kernel cut off across the vacuum. The PAW files are Al_GW, O, H, Si_GW and C. Each energy is the difference of two self-consistent total energies, with and without the hole (ΔSCF). The hole is spherical and has no spin, and the rest of the core is frozen. The runs have no spin. The electron leaves the slab. Our own classical correction turns the thin slab, with a hole in every cell, into a thick solid with one hole. It treats the hole as a charge in a layered dielectric (after Komsa and Pasquarello, Phys. Rev. Lett. 110, 095505, 2013), whose permittivity is the slab's own answer to a field in r²SCAN. With a hole the bands' fillings are held, with few or no empty bands, so VASP's warnings of too few bands and of their order are expected. The energy is minimised until a step gains under 3 meV, or for at most 16 steps (twice, if those still gain over 30), in PBEsol from the ground state's orbitals, and then in each other functional from the last one's. That aims at the state which grows out of the ground state, though where the hole pulls an empty level down, electrons can drift into it. Charges are Bader's, from critic2, and count the hole's own. They're only a rough guide to a shift, since a hole makes its atom's basin swell, and the border between two atoms of one element moves easily. So a species' gain of Bader electrons overstates what the hole draws from the slab, most of all where its atom is bonded to the surface. A bond here is a distance within about 0.4 Å of the sum of two covalent radii. For H that is 0.3 Å, so a line's fragment may be named without an H that bridges to the surface.", "scale": "The calculation gives only differences, so each functional is made to match one measured line of each element, which no shift depends on: Si 2p3/2 at 107.1 eV in SiH4 gas (our estimate from the 107.3 eV that Ozaki et al., 2016 give for Si 2p, which we take for the doublet's centre); C 1s at 290.84 eV in CH4 gas (as given by Wang and Chong, 2025); O 1s at 539.9 eV in H2O gas (as given by Ozaki et al., 2016); Al 2p3/2 at 72.7 eV from the Fermi level in aluminium (as given by Preobrajenski et al., 2021), with HSE06 made to match r²SCAN on AlCl3 gas instead. ", "known_errors": "Our lab check was on OH, water and small molecules on oxides, half of them on TiO₂. r²SCAN missed 14 measured shifts between two lines of one element in one sample by 0.30 eV on average, or 11% of their mean size (HSE06 by 0.31 eV and PBEsol by 0.29 eV), and by 1.1 at most, and had the right sign in 14 of the 14 of 0.2 eV or more. It missed 4 distances between lines of unlike elements by 0.34 eV on average, or 0.16% (HSE06 by 0.26 eV and PBEsol by 0.53 eV), and by 0.5 at most. That met our own marks. It had no case like this one, with such a species on this sort of substrate, so these values' errors may be larger. The scale of Al is set in a metallic crystal, and carries over to other materials less well. On such scales r²SCAN's binding energies of gases were off from measurements by -0.1 to +0.1 eV for Sn, -1.2 to -0.3 eV for Ti, -1.1 to -0.3 eV for Cr, +0.3 to +0.4 eV for Fe and +0.2 to +0.9 eV for Co (at most 0.3%), and no other element was tested. A distance between such a line and another element's has that error too, and shifts between like compounds should be surer. On the molecules by which we chose the PAW files, r²SCAN's shifts differed on average from those of all-electron PySCF, whose whole core relaxes, by 0.18 eV for Si (7%; 6 molecules; 0.11 eV in the final-state part alone), 0.05 eV for C (1%; 10 molecules; 0.03 eV in the final-state part alone), 0.03 eV for O (2%; 8 molecules; 0.05 eV in the final-state part alone) and 0.15 eV for Al (6%; 6 molecules; 0.09 eV in the final-state part alone). In tests on a few insulators and semiconductors, a line moved by 0.03 eV on average and 0.16 at most with the holes twice as far apart, at the same coverage (21 holes, in PBEsol); by 0.03 eV on average and 0.10 at most with a thicker slab (9 holes, in PBEsol); by 0.01 eV on average and 0.08 at most with a finer k-mesh (15 holes, in PBEsol); by 0.03 eV on average and 0.13 at most with a cutoff of 600 eV and exact projectors (9 holes, in r²SCAN). Between our thin slabs of one compound, the distance of the substrate's own lines from each other varies by up to about 0.4 eV (0.7 in SrTiO₃). No shift of a surface species from a free molecule was checked against measurements, and such a one also has the error of the face's vacuum level. The lines are for this coverage, and include the field of the species in the other cells. In three PBEsol tests outside metals, a quarter of the coverage moved a line by 0.14 to 0.37 eV, or 14 to 27% of the species' change to the vacuum level. A line also depends on its structure: bonds 0.02 Å shorter moved one molecule's Hf 4f by 0.22 eV.", "substrate": {"about": "Its own lines are of a hole on one atom near the clean slab's middle, which is only 4 Å under its outermost atoms, moved by their initial-state shifts to the mean of that element's atoms there.", "binding_energy_eV": {"Al 2p3/2": {"r²SCAN": 77.52, "HSE06": 77.42, "PBEsol": 77.28}, "O 1s": {"r²SCAN": 534.24, "HSE06": 534.16, "PBEsol": 534.34}}, "standard_deviation_of_those_atoms'_levels_in_r²SCAN_eV": {"Al": 0.13, "O": 0.04}, "electronic_permittivity_in_the_slab's_middle_in_r²SCAN": 3.1, "change_of_the_vacuum_level_from_the_clean_face's_in_r²SCAN_eV": 0.28}, "lines": [{"line": "Si 2p3/2", "atom": "Si1", "which_is": "Si in C3H9Si, bonded to 3 C, and to O of the surface", "atoms_like_it_with_itself": 1, "bond_lengths_ang": {"C": [1.87, 1.88, 1.89], "surface O": [1.66]}, "height_over_the_clean_face's_outermost_heavy_atom_ang": 1.8, "binding_energy_eV": {"r²SCAN": 104.92, "HSE06": 104.93, "PBEsol": 104.89}, "shifts": [{"from": "free SiMe3Cl's Si bonded to 3 C and Cl", "eV": {"r²SCAN": -1.99, "HSE06": -2.02, "PBEsol": -2.01}, "initial-state_part_in_r²SCAN_eV": -1.18, "final-state_part_in_r²SCAN_eV": -0.81}], "in_r²SCAN": {"bader_charge_without_and_with_the_hole_e": [2.91, 2.22], "species'_gain_of_bader_electrons_with_the_hole": 0.26, "correction_for_the_hole's_images_already_included_eV": 2.48}}, {"line": "C 1s", "atom": "C2", "which_is": "C in C3H9Si, bonded to 3 H and Si", "atoms_like_it_with_itself": 3, "bond_lengths_ang": {"H": [1.09, 1.09, 1.09], "Si": [1.88]}, "height_over_the_clean_face's_outermost_heavy_atom_ang": 2.6, "binding_energy_eV": {"r²SCAN": 288.36, "HSE06": 288.37, "PBEsol": 288.4}, "shifts": [{"from": "free SiMe3Cl's C bonded to 3 H and Si", "eV": {"r²SCAN": -1.78, "HSE06": -1.79, "PBEsol": -1.79}, "initial-state_part_in_r²SCAN_eV": -0.85, "final-state_part_in_r²SCAN_eV": -0.93}], "in_r²SCAN": {"bader_charge_without_and_with_the_hole_e": [-0.71, -1.39], "species'_gain_of_bader_electrons_with_the_hole": 0.1, "range_of_the_like_atoms'_initial-state_shifts_from_this_one_eV": [-0.23, 0.14], "correction_for_the_hole's_images_already_included_eV": 2.54}}, {"line": "O 1s", "atom": "O3", "which_is": "surface O bonded to 2 Al, and to Si of the species", "atoms_like_it_with_itself": 1, "bond_lengths_ang": {"Al": [1.85, 2.05], "species Si": [1.66]}, "hydrogen_bonds": ["accepted from O, 2.27 Å from the H"], "height_over_the_clean_face's_outermost_heavy_atom_ang": 0.2, "binding_energy_eV": {"r²SCAN": 534.92, "HSE06": 534.83, "PBEsol": 534.99}, "shifts": [{"from": "the substrate's own line", "eV": {"r²SCAN": 0.68, "HSE06": 0.67, "PBEsol": 0.64}, "initial-state_part_in_r²SCAN_eV": 0.47, "final-state_part_in_r²SCAN_eV": 0.21}], "in_r²SCAN": {"bader_charge_without_and_with_the_hole_e": [-1.64, -0.94], "correction_for_the_hole's_images_already_included_eV": 2.3}}], "agreement_of_the_functionals": {"shifts_whose_sign_they_agree_on": 3, "shifts_whose_sign_they_disagree_on": 0, "their_mean_span": "0.02 eV, or 2% of the shifts' mean size"}, "clean_face's_top_atoms'_binding_energies_in_r²SCAN_eV": ["O bonded to H and 2 Al, 0.0 Å deep: 535.89", "O bonded to 4 Al, 2.2 Å deep: 534.48"], "structure": {"about": "In Å, with z along the outward normal. The atoms with lines are numbered, and the rest of the species and the slab's nearest atoms follow.", "cell_ang": [[12.576, 0.0, 0.0], [-6.288, 10.891, 0.0], [0.0, 0.0, 21.0]], "atoms": ["Si1 0.00 0.00 0.00", "C2 -0.85 1.48 0.78", "O3 -0.05 0.02 -1.66", "C 1.70 -0.05 0.78", "H 1.57 -0.15 1.86", "H 2.29 -0.90 0.44", "H 2.27 0.86 0.59", "C -0.91 -1.45 0.79", "H -1.96 -1.53 0.48", "H -0.42 -2.42 0.69", "H -0.92 -1.23 1.87", "H -0.43 2.42 0.41", "H -1.93 1.47 0.65", "H -0.67 1.45 1.86", "H -0.90 -2.29 -1.03", "Al 0.99 1.13 -2.70", "H -1.84 2.51 -1.02", "Al 0.10 -1.47 -3.05", "H -2.30 0.23 -1.86", "H 2.98 0.02 -1.56", "H 2.27 -1.55 -1.81", "H -0.66 4.42 -1.04", "O 2.57 0.82 -1.89", "O 0.58 2.69 -1.87", "O 1.45 -2.06 -1.83", "O 1.25 -0.31 -3.96", "O -1.08 -2.44 -1.96", "O -1.97 2.24 -1.93", "H -3.36 -3.36 -1.04", "O -3.03 -0.42 -1.85", "O -0.40 1.60 -3.99", "H -4.26 1.31 -1.04", "H 3.67 2.81 -1.05", "O -1.48 -0.99 -3.99", "H 4.67 -1.76 -1.03", "H 1.36 3.28 -1.85", "O 4.28 -1.46 -1.86", "O -1.06 4.70 -1.87"]}, "run_times": ["the ground state of a slab in VASP, in PBEsol and then r²SCAN and then HSE06, with its answer to a field (166 atoms): 2,048 s on 16 vCPUs (AMD EPYC).", "a core hole of a slab in VASP, in PBEsol and then r²SCAN and then HSE06, 3 runs (166 atoms): 919 to 1,398 s each on 16 vCPUs (AMD EPYC)."]}